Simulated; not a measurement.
{"material": "amorphous Zn₇₉Ga₁₅W₆ oxide", "family": "amorphous oxide semiconductors", "design": {"base": "Zn", "second": "Ga", "second_percent": 15, "third": "W", "third_percent": 6, "fourth": null, "fourth_percent": 0}, "nominal_atomic_percent": {"Ga": 6.83, "O": 54.44, "W": 2.73, "Zn": 35.99}, "method": "One cell of this glass, which learned potentials quenched from the melt and DFT then relaxed. One cell's values scatter about the glass's. Springs kept the hot anions from pairing. So fast a quench leaves more disorder than a real glass has, and the composition may really crystallise or unmix. VASP then calculated the cells in r²SCAN+rVV10 at one k-point, without spin. A cell counts as relaxed if no force is over 0.15 eV/Å. A learned potential proposes how the ions follow a strain or a field, and directions in which it slides are pinned. That can leave one cell's modulus a fifth too high. The moduli are Voigt's averages, an upper bound. Neighbours are counted within 1.32 times the cation's usual distance to its three nearest anions, and their means are over the cations. The mean bond length averages each kind of bond's median. The formation energy is from the elements' crystals and molecules, whose runs had their own cutoff and k-meshes, with no correction. The electrons' responses are plain r²SCAN's. The spectrum is of independent electrons on a finer mesh, with the empty bands raised by HSE06's shift. Tauc's line is fitted where α is 30,000 to 200,000 per cm, and no gap is given where it ends well below the cells' lowest transitions. The index is at 633 nm, from ε∞ in a finite field, with that spectrum's dispersion.", "check_against_measurements": {"summary": "Against measurements on dense films and bulk glasses of oxides and oxynitrides, this method's mean error, and its root-mean-square error in a change, were: density 1% low and 5% (45 cases); Young's modulus 18% low and 21% (29 cases); index 1% high and 3% (34 cases); dielectric constant κ 3% low and 37% (76 cases); Tauc gap 13% low and 23% (31 cases, and 1 with no value). Over amorphous materials of all sorts, they were 1% high and 2% for 50 bond lengths, and 1% high and 13% for 53 coordination numbers. No formation energy or thermal conductivity was compared.", "properties": {"density": {"bar": "met", "least_change_taken_as_resolved": "12%"}, "Young's modulus": {"bar": "missed, with an error in a change of 21% (23% among films), against a bar of 11% and 64% for predicting no change", "least_change_taken_as_resolved": "26%"}, "refractive index": {"bar": "missed, with an error in a change of 4.1% among films, against a bar of 3.5% and 19% for predicting no change", "least_change_taken_as_resolved": "7%"}, "dielectric constant κ": {"bar": "missed, with an error in a change of 37% (45% among films), against a bar of 15% and 90% for predicting no change", "least_change_taken_as_resolved": "57%"}, "mean bond length": {"bar": "missed, with an error in a change of 2.7% among films, against a bar of 2% and 22% for predicting no change", "least_change_taken_as_resolved": "4%"}, "mean coordination number": {"bar": "missed, with an error in a change of 13% (15% among films), against a bar of 10% and 69% for predicting no change", "least_change_taken_as_resolved": "17%"}}}, "atoms_in_the_cell": {"Ga": 8, "O": 54, "W": 2, "Zn": 36}, "density_g_per_cm3": 5.721, "youngs_modulus_gpa": 93.367, "mean_coordination": 4.304, "mean_bond_length_angstrom": 1.96, "formation_energy_ev_per_atom": -1.701, "bulk_modulus_gpa": 103.623, "shear_modulus_gpa": 34.585, "failures": [], "structure_from_the_learned_potential": {"cubic_cell_side_angstrom": 10.65, "positions_angstrom": {"Ga": [[3.671, 7.305, 4.013], [1.556, 5.255, 9.349], [7.314, 4.266, 10.222], [5.425, 3.394, 7.717], [8.535, 0.352, 0.801], [7.74, 1.391, 8.422], [1.83, 8.502, 8.556], [3.553, 5.672, 6.905]], "O": [[0.625, 7.124, 5.481], [2.517, 8.064, 0.901], [8.679, 7.587, 5.077], [3.122, 9.042, 4.079], [4.138, 2.046, 0.377], [2.296, 4.581, 7.819], [4.741, 1.193, 3.638], [1.156, 2.237, 10.637], [5.122, 10.045, 1.314], [2.976, 10.001, 9.183], [1.371, 1.957, 8.046], [9.721, 6.77, 0.575], [5.938, 2.759, 6.087], [9.97, 5.274, 3.44], [4.74, 10.113, 6.582], [4.371, 6.722, 5.571], [0.26, 8.475, 2.551], [0.806, 9.204, 7.131], [9.953, 9.934, 5.081], [6.468, 8.076, 7.478], [5.419, 7.925, 10.254], [7.388, 6.947, 2.251], [3.868, 2.405, 8.046], [10.438, 4.501, 9.104], [8.634, 3.805, 0.806], [0.943, 6.967, 9.306], [3.181, 7.354, 7.887], [2.598, 1.446, 5.63], [8.166, 9.449, 10.277], [4.689, 6.912, 2.494], [4.446, 4.067, 2.942], [0.539, 3.485, 5.967], [8.904, 2.253, 4.347], [2.756, 4.876, 0.076], [9.909, 0.943, 1.921], [7.091, 1.394, 1.528], [7.662, 5.826, 9.258], [6.725, 2.973, 9.014], [8.967, 1.295, 9.838], [2.306, 6.192, 3.299], [0.429, 9.452, 9.782], [6.421, 9.597, 4.446], [2.112, 0.22, 1.548], [8.345, 5.018, 6.408], [6.124, 0.376, 8.991], [8.751, 2.34, 7.13], [1.399, 3.077, 3.192], [9.342, 7.719, 7.67], [5.106, 5.198, 7.914], [5.818, 4.909, 0.472], [8.282, 10.457, 7.343], [3.356, 4.068, 5.674], [8.157, 9.635, 2.264], [7.286, 4.334, 3.606]], "W": [[2.099, 2.79, 6.665], [10.181, 8.335, 6.121]], "Zn": [[7.551, 8.299, 3.705], [5.983, 5.382, 2.595], [10.444, 3.433, 4.091], [8.043, 2.76, 2.579], [3.872, 9.122, 0.012], [7.472, 6.458, 7.34], [0.992, 1.818, 1.91], [7.678, 3.292, 5.543], [5.798, 8.151, 1.533], [6.588, 9.074, 9.161], [9.583, 6.371, 9.306], [10.046, 2.888, 10.21], [4.892, 2.956, 4.491], [9.463, 9.693, 8.779], [3.045, 6.295, 1.4], [9.782, 3.99, 7.332], [6.74, 9.724, 6.312], [2.788, 2.655, 9.706], [8.445, 5.68, 4.58], [6.328, 0.133, 2.934], [0.482, 6.803, 3.486], [4.568, 8.219, 6.882], [4.293, 3.824, 1.033], [3.794, 0.943, 2.012], [4.26, 0.455, 8.126], [2.671, 4.332, 3.744], [5.762, 1.024, 0.121], [9.231, 0.936, 5.854], [2.078, 9.224, 2.516], [0.594, 8.003, 0.509], [5.498, 6.184, 9.541], [9.919, 10.063, 3.115], [8.452, 8.123, 1.004], [8.977, 5.472, 1.793], [3.912, 10.608, 4.92], [1.471, 0.328, 10.253]]}}, "structure_relaxed_by_dft": {"cubic_cell_side_angstrom": 10.634, "positions_angstrom": {"Ga": [[3.673, 7.304, 4.005], [1.54, 5.239, 9.347], [7.312, 4.261, 10.213], [5.419, 3.385, 7.708], [8.511, 0.342, 0.795], [7.728, 1.381, 8.398], [1.815, 8.499, 8.539], [3.55, 5.662, 6.894]], "O": [[0.628, 7.101, 5.492], [2.517, 8.046, 0.902], [8.671, 7.578, 5.066], [3.116, 9.042, 4.076], [4.124, 2.035, 0.363], [2.291, 4.552, 7.82], [4.732, 1.206, 3.628], [1.157, 2.252, 10.621], [5.114, 10.039, 1.309], [2.962, 9.992, 9.163], [1.363, 1.924, 8.046], [9.715, 6.748, 0.567], [5.94, 2.724, 6.086], [9.966, 5.257, 3.442], [4.739, 10.107, 6.566], [4.388, 6.703, 5.555], [0.242, 8.464, 2.546], [0.789, 9.222, 7.123], [9.945, 9.924, 5.066], [6.448, 8.06, 7.451], [5.403, 7.92, 10.24], [7.39, 6.921, 2.253], [3.854, 2.4, 8.029], [10.406, 4.495, 9.102], [8.627, 3.787, 0.819], [0.944, 6.957, 9.285], [3.162, 7.344, 7.851], [2.586, 1.429, 5.619], [8.151, 9.414, 10.251], [4.691, 6.909, 2.486], [4.441, 4.071, 2.94], [0.532, 3.469, 5.972], [8.897, 2.233, 4.334], [2.758, 4.853, 0.085], [9.882, 0.96, 1.914], [7.069, 1.399, 1.521], [7.648, 5.825, 9.247], [6.715, 2.961, 9.012], [8.956, 1.278, 9.815], [2.305, 6.185, 3.295], [0.427, 9.44, 9.781], [6.415, 9.586, 4.438], [2.101, 0.217, 1.537], [8.328, 5.015, 6.402], [6.114, 0.371, 8.962], [8.743, 2.344, 7.121], [1.415, 3.048, 3.211], [9.322, 7.709, 7.665], [5.104, 5.194, 7.908], [5.813, 4.903, 0.483], [8.278, 10.436, 7.319], [3.359, 4.045, 5.673], [8.136, 9.615, 2.251], [7.269, 4.318, 3.62]], "W": [[2.097, 2.775, 6.67], [10.158, 8.327, 6.111]], "Zn": [[7.539, 8.286, 3.694], [5.982, 5.379, 2.598], [10.437, 3.42, 4.095], [8.046, 2.748, 2.572], [3.858, 9.122, 0.014], [7.445, 6.447, 7.326], [0.993, 1.821, 1.901], [7.671, 3.282, 5.53], [5.792, 8.153, 1.528], [6.57, 9.053, 9.131], [9.567, 6.382, 9.275], [10.025, 2.874, 10.193], [4.897, 2.965, 4.489], [9.455, 9.678, 8.763], [3.055, 6.279, 1.396], [9.766, 3.996, 7.328], [6.736, 9.719, 6.301], [2.78, 2.688, 9.689], [8.434, 5.672, 4.572], [6.316, 0.144, 2.934], [0.484, 6.8, 3.496], [4.551, 8.216, 6.852], [4.305, 3.799, 1.04], [3.783, 0.94, 2.007], [4.24, 0.455, 8.11], [2.667, 4.326, 3.749], [5.755, 1.036, 0.101], [9.253, 0.942, 5.853], [2.068, 9.21, 2.508], [0.593, 7.99, 0.519], [5.488, 6.177, 9.538], [9.898, 10.068, 3.112], [8.444, 8.095, 0.999], [8.984, 5.459, 1.793], [3.894, 10.618, 4.916], [1.462, 0.347, 10.219]]}}, "run_times": ["melt and quench on the learned potential PET-MAD-S 1.6 (with VASP's single points, to correct its pressure), 6 runs (97 to 100 atoms): 1,881 to 4,397 s each on 16 vCPUs (AMD EPYC, Intel Xeon).", "r²SCAN+rVV10 relaxation in VASP, 6 runs (97 to 100 atoms): 664 to 20,405 s each on 16 vCPUs (AMD EPYC, Intel Xeon).", "r²SCAN response to a field in VASP, 4 runs (97 to 100 atoms): 2,232 to 4,924 s each on 16 vCPUs (AMD EPYC).", "r²SCAN+rVV10 force constants in VASP, 4 runs (97 to 100 atoms): 1,013 to 3,134 s each on 16 vCPUs (AMD EPYC, Intel Xeon).", "r²SCAN+rVV10 elastic constants in VASP, 6 runs (97 to 100 atoms): 1,547 to 3,277 s each on 16 vCPUs (AMD EPYC, Intel Xeon).", "HSE06 levels in VASP, 4 runs (97 to 100 atoms): 329 to 489 s each on 16 vCPUs (AMD EPYC, Intel Xeon).", "r²SCAN optical spectrum in VASP, 4 runs (97 to 100 atoms): 1,999 to 3,666 s each on 16 vCPUs (AMD EPYC)."]}